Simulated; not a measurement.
{"title": "Selective deposition: Mo(CO)₆ [hexacarbonylmolybdenum] on a layer of the inhibitor IMe [1,3-dimethylimidazol-2-ylidene] on amorphous Al₂O₃ with 7.2 OH per nm²", "layer": {"each_molecule_binds_by": "IMe → IMe*", "molecules_in_the_full_cell": 1, "molecules_per_nm2": 0.9, "note": "The layer is taken as given here, whether or not it would form and last at a process's temperature."}, "notation": "A star marks what is bound to the surface, and an inhibitor's group is written as its formula in square brackets.", "series": [{"series": "Selective deposition: Mo(CO)₆ [hexacarbonylmolybdenum] on a layer of IMe [1,3-dimethylimidazol-2-ylidene] on each surface", "what_changes": "the surface"}, {"series": "Selective deposition: each precursor on a layer of IMe [1,3-dimethylimidazol-2-ylidene] on amorphous Al₂O₃ with 7.2 OH per nm²", "what_changes": "the precursor"}, {"series": "Selective deposition: Mo(CO)₆ [hexacarbonylmolybdenum] on a layer of each inhibitor on amorphous Al₂O₃ with 7.2 OH per nm²", "what_changes": "the inhibitor"}], "method": {"slab": "The slab was cut from a glass that the learned potential PET-MAD-S 1.6 quenched from the melt, and that r²SCAN+rVV10 relaxed to zero stress. Its lower part is held, and carries three split water molecules. That potential placed the water, and annealed the slab, and r²SCAN+rVV10 then chose among several forms. Learned potentials proposed the layer's packing. For this record DFT relaxed all but the 52 held atoms of the slab's 126 (Al₃₆C₅H₂₂N₂O₆₁), in a periodic cell of 10.36 by 10.70 Å at 90° (1.11 nm²) that is 30 Å high.", "dft": "Plane-wave PAW DFT, with a cutoff of 540 eV (around which the plane waves fade out), the Γ point alone, Gaussian smearing of 0.01 eV and a dipole correction. Each gas is one molecule in a box, at the same cutoff. Structures were converged on r²SCAN+rVV10's own forces, to 0.05 eV/Å, or at worst 0.1, unless a doubt says otherwise, by our optimiser, in which a learned potential only chooses the next point. Each energy is then a single point with a search for lower electronic states, magnetic ones included. The values in HSE06-D3(BJ), optB88-vdW, rev-vdW-DF2 and ωB97M-V are such single points on r²SCAN+rVV10's structures, and not those methods' own minima or saddles.", "search": "The structures were proposed by the potential PET-MAD (PET-MAD-S 1.6, learned from r²SCAN without spin), with D3(BJ) added. For binding, the whole precursor was dropped on the layer from up to 32 starts, and the lowest were briefly annealed with the layer. A reaction's own start counts as bound too, unless the potential's way in to it has a hump that would hinder it. A lower start behind such a hump is noted, or listed as a reaction if it binds by over 1.8 eV. Each search's energies count from the lowest, in DFT, of a few forms of the layer alone, among them any lower one that it had itself made. These reactions were searched, unless a note says otherwise: up to three sorts with the face itself, at the roomiest places that the layer leaves, and the likeliest of a few sorts of attack on the inhibitor. For each, the precursor was lowered into the layer from up to 32 starts, held with its bonds half made, and annealed. The lowest structures were climbed to saddles, or scanned along those bonds. Where the top was low, the precursor was also drawn back out by stages, to look for a higher point on its way in. DFT then converged the best path's top and its products, but didn't follow the path between them. A saddle has a negative curvature in DFT along the reacting bonds, and may have soft unstable motions besides. Where none was reached, the top is a structure that springs held, without the springs' energy, which can lie above or below the true saddle. Where the way in has a top too, the values are for the one whose free energy at 500 K is estimated to be higher, and each rate takes whichever is higher by its own method and temperature. A second learned potential also annealed some of the best structures, and its structure is used where DFT found that clearly lower. A lower pose or path, or another reaction altogether, may exist.", "states": "All of these are r²SCAN+rVV10's, unless a key names another method. An atom's number is its place in the cell, and a bonded neighbour is any atom within about 1.3 times the sum of the covalent radii, which at a saddle can be a mere contact. Energies count from the surface before the step, with any arriving gas far away. A slab's gap and edges are those of the whole thin slab at its k-points, surface states and underside included, so they aren't the material's own. The dipole is the whole cell's, and is positive where its positive end is on top. The room above a site is the mean distance to the inhibitors' nearest heavy atom from points 1.5, 3 and 4.5 Å above it, each counted up to 6 Å. Positions are those of the precursor and the atoms that hold it, with the vacuum along +z.", "rates": "Rates are by transition-state theory, from each named method's energies on r²SCAN+rVV10's structures, with a value for each temperature. The spread is the range of the methods' logarithms. rev-vdW-DF2 and optB88-vdW are close kin, so their agreement shows little. Gases are ideal, with their translation, rigid rotation, symmetry number and spin. Calculated vibrations are r²SCAN+rVV10's harmonic ones, of the whole molecule and of the surface's light atoms that it engages. A small imaginary one counts as real, and any under 50 cm⁻¹ is raised to that. Estimated vibrations come from a rule of ours, which turns a gas's rigid motions into soft vibrations and is fitted to calculated ones, so their prefactors are only typical ones. On 919 calculated states, most of them outside that fit, it misses the free energy's thermal part by 12% on average (about 13-fold in a rate at 280 °C), and by far more with bulky ligands, so it's shifted to match a like calculated state where there is one. For a bulky precursor that is bonded or reacting on an insulator's layer, that shift instead comes from fits of ours to how tightly its structure is held, made on about 4,000 calculated states. With each face left out in turn, they miss those states' thermal part by 5% on average (about threefold in a rate at 250 °C). They're less sure in the most crowded states, and at a top that is no saddle. Every site is taken to cover 0.2 nm², to match the calculated one, to ignore its neighbours and to trap each molecule that strikes it while it's empty. Desorption follows from that by detailed balance. “At once” marks a constant over kT/h, about 10¹³ s⁻¹, where this theory fails and no spread is given. A reaction's rate is how fast an unreacted site is converted for good, if that were its only reaction. A product can fall back until its by-product leaves, or until a further step uses it up, which is assumed to take a second. Only the time that a site spends unreacted is counted, so a rate can exceed that step's. The rate includes the wait for a molecule, so it can't exceed the collisions, and methods that all reach that limit may still differ on the barrier. Tunnelling, other conformers and a weakly bound molecule's free gliding are left out, so the spread isn't the whole error. These are single steps on an ideal face, and not rates of growth."}, "known_errors": ["This method's transition states missed our check against measurements: r²SCAN+rVV10 put 18 of 19, mostly of small molecules on silicon and metals, lower against the gas than experiments do, and was off by 0.38 eV on average (76% of their mean size, or 3.7 decades in a rate at 250 °C), and rev-vdW-DF2 by 0.30 eV (59%). A second check judged r²SCAN+rVV10's mean errors by pass marks that we fixed beforehand. Its measurements are mostly of small molecules, and its desorptions mostly of weakly bound ones, near 200 K. The 55 free-energy barriers to desorption from metals were 22% off, mostly too high, which passes, but is no better than guessing one value for all (rev-vdW-DF2 was 30% off, mostly too low, and misses). Without Au and Ag r²SCAN+rVV10's error is 32%, which would miss. The 31 on bare oxides and graphite were 18% off, which passes (rev-vdW-DF2 was 29% off, and misses). The 20 prefactors of desorption were 1.5 decades off, mostly too high, which only just passes, but is no better than guessing one value for all. The 16 free-energy barriers to a first reaction on metals were 26% off, mostly too low, which misses (rev-vdW-DF2 was 26% off, mostly too low, and misses). The 14 free-energy barriers to a layer's decomposition on metals were 51% off, mostly too high, which misses, and is no better than guessing one value for all (rev-vdW-DF2 was 50% off, and misses). The worst was four times too high, in a perfect layer that left its fragments no free site, and 3 more layers gave no value. The 10 chances that a precursor reacts at a collision were 4.2 decades off, too high in 8, which misses, and is no better than guessing one value for all (rev-vdW-DF2 was 4.0 decades off, too high in 8, and misses). About half of those references are our estimates from the dose that saturates a face, whereas the calculation is for its best site. The 12 chances that H₂ or CH₄ reacts at a collision with a metal were 1.6 decades off, too high in 12, which passes (rev-vdW-DF2 was 1.0 decades off, too high in 10, and passes). The 43 full layers' densities were 27% off, which misses. On metals the outcome was right for 42 of 43 molecules that react on heating, and 18 of 27 that leave whole, which misses. Another 5 of its slowest cases hadn't ended. No rate was checked for a precursor of Mo, Ru or Hf, on a native oxide, or for any precursor on a layer.", "The layer is one packing in a small periodic cell, on an ideal slab, and a missing molecule repeats in every cell. A real layer has a range of gaps, and boundaries and dirt, and can spread aside to make room. A co-reactant can also change it, as by hydrolysing a silane's remaining ligands. So these numbers don't say whether a real film grows. No barrier in a layer has been checked against a measurement.", "Forty cases on layers were searched again, from another seed and with twice the effort. In r²SCAN+rVV10, 76 bound states moved by 0.06 eV on average (5% of the binding), and three were lower by 0.2 to 0.9 eV. 126 reactions' tops moved by 0.15 eV (13% of their mean distance from the gas's level): 12 were lower by 0.2 to 1.3 eV, and 14 higher by 0.2 to 1.0. So the fastest rate at 250 °C moved over a hundredfold on 17 of 75 faces. Both searches share their potentials and their rules for sites, and can miss the same path.", "Outside the rates, energies are electronic ones, extrapolated to no smearing, with no zero-point, thermal or entropy terms and no spin–orbit coupling. They hold for this slab and coverage, and the slab's size wasn't varied for this case.", "These are calculated steps on ideal slabs, and no forecast of whether or where a film grows, even where the methods agree. A rule that we built on such steps called 22 of 50 published cases of selective deposition rightly (44%), where always saying “no selectivity” gets 25.", "The Al₂O₃ slab isn't in its lowest form. The values here count from the slab as it was prepared, unless they say otherwise."], "doubts": ["This is one patch of 1.1 nm² of one glass, whose sites differ from each other and from other patches'."], "on_the_full_layer": {"the_layer_alone": {"room_above_the_roomiest_site_Å": 5.6, "gap_eV": {"r²SCAN+rVV10": 4.62, "HSE06-D3(BJ)": 5.62}, "band_edges_from_the_vacuum_eV": {"r²SCAN+rVV10": {"highest_filled": -5.45, "lowest_empty": -0.83}, "HSE06-D3(BJ)": {"highest_filled": -6.28, "lowest_empty": -0.66}}, "dipole_e_Å": 0.59}, "binding": {"value": {"quantity": "adsorption energy of the whole precursor, which is negative where it binds", "eV": {"r²SCAN+rVV10": -0.87, "HSE06-D3(BJ)": -0.93, "optB88-vdW": -1.0, "rev-vdW-DF2": -0.68, "ωB97M-V": -0.9}, "agreement": "The slab's 5 methods with dispersion agree on the sign, and span 0.32 eV, or 37% of r²SCAN+rVV10's value."}, "held_by": "hydrogen bonding of its O to the face's H", "shortest_distances_Å": {"its O to the face's H": 2.04}, "height_of_its_Mo_above_the_undisturbed_layer's_highest_heavy_atom_Å": -0.5, "bader_charge_of_the_bound_molecule_e": -0.05}, "reactions": [{"sort": "loss of its CO to the gas", "equation": "Mo(CO)₆ → Mo(CO)₅* + CO", "outcome": "DFT converged a saddle, which in the learned potential leads from the whole precursor to the products. On the way in between the inhibitors, the potential found no hump that lay above both its own top of the reaction and a level 1.1 eV under the gas.", "values": [{"quantity": "energy of the saddle, from the layer and the gas apart", "eV": {"r²SCAN+rVV10": 0.24, "HSE06-D3(BJ)": 0.22, "optB88-vdW": 0.03, "rev-vdW-DF2": 0.41, "ωB97M-V": 0.22}, "agreement": "The slab's 5 methods with dispersion agree on the sign, and span 0.38 eV, or 158% of r²SCAN+rVV10's value."}, {"quantity": "barrier, from the bound precursor to the saddle", "eV": {"r²SCAN+rVV10": 1.11, "HSE06-D3(BJ)": 1.15, "optB88-vdW": 1.03, "rev-vdW-DF2": 1.1, "ωB97M-V": 1.12}, "agreement": "The slab's 5 methods with dispersion span 0.12 eV, or 11% of r²SCAN+rVV10's value."}, {"quantity": "reaction energy with all the products on the surface, from the layer and the gas apart", "eV": {"r²SCAN+rVV10": -0.39, "HSE06-D3(BJ)": -0.45, "optB88-vdW": -0.57, "rev-vdW-DF2": -0.18, "ωB97M-V": -0.45}, "agreement": "The slab's 5 methods with dispersion agree on the sign, and span 0.39 eV, or 100% of r²SCAN+rVV10's value."}, {"quantity": "reaction energy with its last product in the gas, from the layer and the gas apart", "eV": {"r²SCAN+rVV10": -0.17, "HSE06-D3(BJ)": -0.26, "optB88-vdW": -0.31, "rev-vdW-DF2": -0.01, "ωB97M-V": -0.23}, "agreement": "The slab's 5 methods with dispersion agree on the sign, and span 0.30 eV, or 176% of r²SCAN+rVV10's value."}], "states": [{"state": "the reaction's top", "energy_eV": 0.24, "lengths_Å": {"Mo127–O109": 2.73, "Mo127–C128": 2.75}, "height_of_its_Mo_above_the_undisturbed_layer's_highest_heavy_atom_Å": -1.1, "bonded_neighbours_Å": {"O109": "H110 0.96, Al73 1.86", "Mo127": "C138 1.93, C134 2.02, C136 2.04, C130 2.05, C132 2.06", "C128": "O129 1.13"}, "bader_charges_e": {"O109": -1.35, "Mo127": 1.47, "C128": 1.14}, "gap_eV": {"r²SCAN+rVV10": 2.52, "HSE06-D3(BJ)": 3.26}, "dipole_e_Å": 0.25}, {"state": "the products on the surface", "energy_eV": -0.39, "lengths_Å": {"Mo127–O109": 2.24, "Mo127–C128": 5.17}, "height_of_its_Mo_above_the_undisturbed_layer's_highest_heavy_atom_Å": -1.4, "bonded_neighbours_Å": {"O109": "H110 0.96, Al73 1.87, Mo127 2.24", "Mo127": "C138 1.97, C134 2.03, C136 2.04, C130 2.05, C132 2.05, O109 2.24", "C128": "O129 1.13"}, "bader_charges_e": {"O109": -1.36, "Mo127": 1.51, "C128": 1.21}, "gap_eV": {"r²SCAN+rVV10": 2.66, "HSE06-D3(BJ)": 3.39}, "dipole_e_Å": 0.04}, {"state": "the surface without what leaves", "energy_eV": -0.17, "lengths_Å": {"Mo127–O109": 2.24}, "height_of_its_Mo_above_the_undisturbed_layer's_highest_heavy_atom_Å": -1.4, "bonded_neighbours_Å": {"O109": "H110 0.96, Al73 1.87, Mo127 2.24", "Mo127": "C138 1.97, C134 2.02, C136 2.04, C130 2.05, C132 2.05, O109 2.24"}, "bader_charges_e": {"O109": -1.36, "Mo127": 1.51}, "gap_eV": {"r²SCAN+rVV10": 2.67, "HSE06-D3(BJ)": 3.4}, "dipole_e_Å": 0.08}], "positions_Å": {"the reaction's top": "Al73 2.84 8.33 14.91; O109 3.00 8.51 16.75; H110 2.66 7.73 17.20; Mo127 2.94 10.40 18.72; C128 4.97 8.58 18.36; O129 6.02 8.36 18.00; C130 3.55 9.82 20.60; O131 3.85 9.62 21.68; C132 1.13 9.48 19.06; O133 0.08 9.08 19.30; C134 4.58 11.55 18.48; O135 5.44 12.32 18.39; C136 2.19 11.20 17.00; O137 1.72 11.75 16.11; C138 2.23 11.96 19.61; O139 1.82 12.91 20.14"}}, {"sort": "an attack at a lone pair of the inhibitor's N", "equation": "[C₅H₈N₂]* + Mo(CO)₆ → [C₅H₈N₂]Mo(CO)₅* + CO", "outcome": "Its products didn't keep their bonds as DFT relaxed them."}], "rates": {"celsius": [150, 250, 350], "gas_pressure_Pa": 10, "log10_collisions_with_a_site_per_second": [4.2, 4.2, 4.1], "the_whole_molecule": {"vibrations": "estimated", "entropy_of_adsorption_J_per_mol_K_at_250_C_and_1_bar": -162, "desorption": {"log10_prefactor_per_second_at_250_C": 16.4, "arrhenius_activation_energy_eV_at_250_C": {"r²SCAN+rVV10": 0.75, "rev-vdW-DF2": 0.57, "optB88-vdW": 0.89, "HSE06-D3(BJ)": 0.82, "ωB97M-V": 0.78}, "log10_rate_constant_per_second": {"r²SCAN+rVV10": [7.4, 9.2, 10.3], "rev-vdW-DF2": [9.6, 10.9, 11.8], "optB88-vdW": [5.8, 7.8, 9.2], "HSE06-D3(BJ)": [6.7, 8.6, 9.8], "ωB97M-V": [7.1, 8.9, 10.1], "spread": [3.8, 3.1, 2.6]}}, "log10_share_of_sites_taken_if_it_did_not_react": {"r²SCAN+rVV10": [-3.2, -5.0, -6.2], "rev-vdW-DF2": [-5.4, -6.8, -7.7], "optB88-vdW": [-1.6, -3.7, -5.1], "HSE06-D3(BJ)": [-2.5, -4.4, -5.7], "ωB97M-V": [-2.9, -4.7, -6.0], "spread": [3.8, 3.1, 2.6]}}, "reactions": [{"equation": "Mo(CO)₆ → Mo(CO)₅* + CO", "vibrations": "calculated and estimated", "over_its_transition_state_from_the_bound_molecule": {"log10_prefactor_per_second_at_250_C": 12.6, "arrhenius_activation_energy_eV_at_250_C": {"r²SCAN+rVV10": 1.09, "rev-vdW-DF2": 1.08, "optB88-vdW": 1.01, "HSE06-D3(BJ)": 1.13, "ωB97M-V": 1.1}, "log10_rate_constant_per_second": {"r²SCAN+rVV10": [-0.4, 2.1, 3.8], "rev-vdW-DF2": [-0.3, 2.2, 3.9], "optB88-vdW": [0.5, 2.8, 4.4], "HSE06-D3(BJ)": [-0.8, 1.7, 3.5], "ωB97M-V": [-0.5, 2.0, 3.7], "spread": [1.3, 1.1, 0.9]}}, "log10_reverse_rate_constant_per_second": {"r²SCAN+rVV10": [4.9, 6.4, 7.3], "rev-vdW-DF2": [5.5, 6.8, 7.7], "optB88-vdW": [5.4, 6.8, 7.7], "HSE06-D3(BJ)": [4.6, 6.1, 7.1], "ωB97M-V": [4.4, 6.0, 7.0], "spread": [1.1, 0.8, 0.7]}, "desorption_of_its_by_product": {"log10_rate_constant_per_second": {"r²SCAN+rVV10": ["at once", "at once", "at once"], "rev-vdW-DF2": ["at once", "at once", "at once"], "optB88-vdW": [12.8, "at once", "at once"], "HSE06-D3(BJ)": ["at once", "at once", "at once"], "ωB97M-V": ["at once", "at once", "at once"]}}, "log10_chance_that_a_colliding_molecule_reacts_before_it_leaves": {"r²SCAN+rVV10": [-7.8, -7.1, -6.5], "rev-vdW-DF2": [-9.9, -8.7, -7.9], "optB88-vdW": [-5.3, -5.0, -4.8], "HSE06-D3(BJ)": [-7.5, -6.8, -6.3], "ωB97M-V": [-7.6, -6.9, -6.4], "spread": [4.6, 3.7, 3.1]}, "log10_rate_per_site_per_second": {"r²SCAN+rVV10": [-3.6, -2.9, -2.4], "rev-vdW-DF2": [-5.7, -4.6, -3.8], "optB88-vdW": [-1.1, -0.9, -0.7], "HSE06-D3(BJ)": [-3.3, -2.7, -2.2], "ωB97M-V": [-3.4, -2.7, -2.3], "spread": [4.6, 3.7, 3.1]}}]}}, "run_times": ["annealing of the layer with the learned potential PET-MAD and D3(BJ) (126 atoms): 455 s on 16 vCPUs (AMD EPYC).", "search for the precursor's poses on the layer with the learned potential PET-MAD and D3(BJ) (139 atoms): 887 s on 16 vCPUs (AMD EPYC).", "search for the precursor's reaction in the layer with the learned potential PET-MAD and D3(BJ), 2 runs (139 atoms): 1,933 to 2,826 s each on 16 vCPUs (AMD EPYC, Intel Xeon).", "r²SCAN+rVV10 relaxation of a molecule in the DFT code, with the learned potential PET-MAD choosing the steps, 2 runs (2 to 13 atoms): 14 to 85 s each on 8 vCPUs (AMD EPYC).", "r²SCAN+rVV10 single point of a molecule in the DFT code, with a search for lower electronic states, 2 runs (2 to 13 atoms): 18 to 46 s each on 8 vCPUs (AMD EPYC).", "r²SCAN+rVV10 relaxation, with the learned potential PET-MAD choosing the steps, 8 runs (126 to 139 atoms): 20 to 224 s each on 16 vCPUs (AMD EPYC, Intel Xeon).", "anneals by molecular dynamics, and relaxations with a learned potential, and not DFT, 2 runs (139 atoms): 153 to 208 s each on one shared H100.", "r²SCAN+rVV10 single point, with a search for lower electronic states, 5 runs (126 to 139 atoms): 54 to 137 s each on 16 vCPUs (AMD EPYC, Intel Xeon).", "r²SCAN+rVV10 search for a saddle in the DFT code, with the learned potential PET-MAD choosing the steps, 2 runs (139 atoms): 230 to 286 s each on 16 vCPUs (Intel Xeon).", "rev-vdW-DF2 single point, with a search for lower electronic states (126 atoms): 41 s on 16 vCPUs (AMD EPYC).", "optB88-vdW single point, with a search for lower electronic states (126 atoms): 41 s on 16 vCPUs (AMD EPYC).", "HSE06-D3(BJ) single point, with a search for lower electronic states (126 atoms): 502 s on 16 vCPUs (Intel Xeon).", "ωB97M-V single point, with a search for lower electronic states (126 atoms): 324 s on 16 vCPUs (AMD EPYC).", "rev-vdW-DF2 single point of a molecule in the DFT code, with a search for lower electronic states, 2 runs (2 to 13 atoms): 12 to 25 s each on 8 vCPUs (AMD EPYC).", "optB88-vdW single point of a molecule in the DFT code, with a search for lower electronic states, 2 runs (2 to 13 atoms): 10 to 25 s each on 8 vCPUs (AMD EPYC).", "HSE06-D3(BJ) single point of a molecule in the DFT code, with a search for lower electronic states (13 atoms): 9 s on one H200.", "ωB97M-V single point of a molecule in the DFT code, with a search for lower electronic states (13 atoms): 17 s on one H200.", "HSE06-D3(BJ) single point of a molecule in the DFT code, with a search for lower electronic states (2 atoms): 11 s on 8 vCPUs (AMD EPYC).", "ωB97M-V single point of a molecule in the DFT code, with a search for lower electronic states (2 atoms): 28 s on 8 vCPUs (AMD EPYC).", "rev-vdW-DF2 single points on 4 structures in the DFT code, with a search for lower electronic states (139 atoms): 141 s on 16 vCPUs (AMD EPYC).", "optB88-vdW single points on 4 structures in the DFT code, with a search for lower electronic states (139 atoms): 157 s on 16 vCPUs (AMD EPYC).", "HSE06-D3(BJ) single points on 4 structures in the DFT code, with a search for lower electronic states (139 atoms): 2,050 s on 16 vCPUs (Intel Xeon).", "ωB97M-V single points on 4 structures in the DFT code, with a search for lower electronic states (139 atoms): 2,035 s on 16 vCPUs (AMD EPYC).", "r²SCAN+rVV10 force constants by finite differences in the DFT code, 3 runs (126 to 139 atoms): 432 to 536 s each on 16 vCPUs (AMD EPYC, Intel Xeon).", "r²SCAN+rVV10 force constants by finite differences in the DFT code (13 atoms): 432 s on 8 vCPUs (AMD EPYC)."]}